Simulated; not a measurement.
{"formula": "C8H10ClN3O2", "space_group": "P-1", "property": "refractive index and optical absorption", "method": {"name": "r²SCAN+rVV10 by independent particles, moved to HSE06's gap, without excitons, local fields, phonons or spin–orbit coupling", "program": "dft", "known_error": "In our tests on three crystals of molecules or rare-gas atoms the refractive index was 6 to 9% too high, partly because their relaxed cells are denser than the measured ones."}, "notes": ["Local fields, which are strong in a molecule or a molecular ion, would lower the index most along its bonds, and can halve the birefringence, though they hardly changed a carbonate's.", "The onsets rest on HSE06's gap, which is too narrow in such crystals, and leave out excitons, which lower a real edge and so take back much of that error, or reverse it. In our two tests, that gap lay 0.3 and 0.4 eV above the measured edge of absorption.", "Coordinates of k are in the reciprocal axes of the conventional cell.", "The remaining notes are on the crystal's structure and ground state.", "In a crystal of molecules, the gap in r²SCAN+rVV10 was typically 35 to 45% narrower than by G₀W₀ in our tests."], "structure": {"cell": {"a": 5.364, "b": 8.017, "c": 11.292, "alpha": 80.74, "beta": 85.17, "gamma": 72.57}, "sites": [["C", "2i", 0.0271, 0.0743, 0.1201], ["C", "2i", 0.0733, 0.214, 0.6024], ["C", "2i", 0.0655, 0.937, 0.2136], ["C", "2i", 0.1608, 0.7731, 0.4703], ["C", "2i", 0.2064, 0.7902, 0.8839], ["C", "2i", 0.3415, 0.9306, 0.6968], ["C", "2i", 0.3621, 0.3546, 0.2217], ["C", "2i", 0.3913, 0.7916, 0.7899], ["H", "2i", 0.0263, 0.3325, 0.646], ["H", "2i", 0.0571, 0.5237, 0.1294], ["H", "2i", 0.0531, 0.5968, 0.6015], ["H", "2i", 0.1787, 0.0742, 0.0503], ["H", "2i", 0.2517, 0.2063, 0.5469], ["H", "2i", 0.2408, 0.8256, 0.2191], ["H", "2i", 0.2431, 0.6832, 0.9583], ["H", "2i", 0.2869, 0.3778, 0.0433], ["H", "2i", 0.3683, 0.6184, 0.6096], ["H", "2i", 0.4773, 0.9397, 0.6218], ["O", "2i", 0.2912, 0.3989, 0.323], ["O", "2i", 0.3055, 0.867, 0.4381], ["N", "2i", 0.1195, 0.0631, 0.6976], ["N", "2i", 0.2005, 0.6461, 0.5648], ["N", "2i", 0.2333, 0.4281, 0.1228], ["Cl", "2i", 0.3256, 0.2975, 0.8661]], "relaxed_in": "r²SCAN+rVV10", "starting_structure": "a measured one from the Crystallography Open Database"}, "values": {"refractive_index_at_long_wavelengths": 1.74, "electronic_permittivity": 3.03, "refractive_index_at_589_nm": 1.78, "refractive_index_at_589_nm_by_polarisation": {"at 35° from b": 1.61, "at 43° from a": 1.82, "at 51° from c": 1.89}, "birefringence_at_long_wavelengths": 0.255, "birefringence_at_589_nm": 0.286, "abbe_number": 25, "onset_of_direct_absorption_at_1_per_μm_eV": 4.0, "onset_above_band_gap_eV": 0.05, "onset_of_direct_absorption_at_10_per_μm_eV": 4.51, "direct_absorption_at_589_nm_per_μm": 0, "efficiency_of_an_ideal_solar_cell_0.5_μm_thick_by_direct_absorption_percent": 0.0}, "ground_state": {"method": "r²SCAN+rVV10", "program": "dft", "energy_above_hull_meV_per_atom": 186, "magnetic_order": "none"}, "notes_on_the_results": {"notes": ["Every transition is moved up by 0.91 eV, which makes the least direct gap 3.95 eV, as in HSE06. That is also its band gap.", "The transition across r²SCAN+rVV10's least direct gap, at the zone-boundary point k = (0.5, 0, 0.5), is forbidden or nearly so: its Kane energy 2|p|²/m is under 0.01 eV. The first transition at that point whose mean Kane energy is 1 eV or more lies 1.56 eV higher.", "Some polarisation reaches 1 per μm at 3.98 eV, and at 4.11 eV all of them do, a spread of 0.13 eV. The first polarisation lies at 50° from a and the last at 51° from c, 86° apart.", "Up to 11 eV, the mean ε₂, smoothed by 0.1 eV, has 7 peaks, of which the lowest in energy and the most prominent are 1.8 at 5.0 eV, 2.1 at 5.6 eV, 2.5 at 6.5 eV and 3.0 at 7.2 eV."]}, "run_times": {"this_property": ["HSE06 single point with band energies (48 atoms, 16 k-points, bands at 5 k-points): 31 s on 16 vCPUs (AMD EPYC).", "r²SCAN+rVV10 single point with independent-particle optics (48 atoms, 48 k-points, 12-point k-mesh for the optics, 189 bands, k·p interpolation between the k-points): 34 s on 16 vCPUs (Intel Xeon).", "r²SCAN+rVV10 single point with independent-particle optics (48 atoms, 48 k-points, 1 k-point for the optics, 67 empty bands): 29 s on 16 vCPUs (AMD EPYC).", "Together these used 25 vCPU-minutes."]}}